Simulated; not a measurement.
{"formula": "GeSb4S7", "space_group": "P-3m1", "property": "shifts of the vibrations at Γ with pressure", "method": {"name": "harmonic modes at Γ, from force constants by displacements in r²SCAN+rVV10, in cells with 2% less and more volume, with the shape and atoms relaxed", "program": "The DFT code, with our own scripts for the modes and their slopes", "known_error": "In our tests on 14 insulators without moments, half of 62 measured slopes, all under 10 cm⁻¹ per GPa, were met within 0.4, and nine in ten within 1.1."}, "notes": ["A Grüneisen parameter is −d ln ν/d ln V, and a slope is that times the frequency over the bulk modulus, both at zero pressure and 0 K.", "A line whose frequency is imaginary or zero is given no shift.", "Under 50 cm⁻¹ neither a Grüneisen parameter nor a slope counts as a value, since a small error in the forces can change them much.", "In our tests, two codes' Grüneisen parameters differed by up to 0.15 for lines above 170 cm⁻¹, and mostly by up to 0.4 for those from 90 to 150, and none under 90 was compared. For a line near 90 cm⁻¹ that pressure softens fast, they were −5.9 and −4.4.", "Polar modes are taken at their transverse frequencies.", "A negative frequency is an imaginary one.", "The values leave out spin–orbit coupling.", "The remaining notes are on the crystal's structure and ground state.", "Without spin–orbit coupling, a narrow gap in r²SCAN+rVV10 of a compound of Sb, Te, Hg or Tl can be too wide as well as too narrow."], "caution": "Some of these results are doubtful; see the notes after them.", "structure": {"cell": {"a": 3.877, "c": 21.718}, "sites": [["Ge", "1a", 0, 0, 0], ["Sb", "2d", "1/3", "2/3", 0.1544], ["Sb", "2d", "1/3", "2/3", 0.4164], ["S", "1b", 0, 0, 0.5], ["S", "2c", 0, 0, 0.22], ["S", "2d", "1/3", "2/3", 0.6496], ["S", "2d", "1/3", "2/3", 0.9299]], "relaxed_in": "r²SCAN+rVV10", "starting_structure": "a calculated one from the Open Quantum Materials Database"}, "values": {"highest_mode_slope_cm-1_per_GPa": null, "highest_mode_gruneisen_parameter": null, "least_gruneisen_parameter_of_modes_from_50_cm-1": null, "modes": [{"frequency_cm-1": -43, "symmetry": "Eu", "allowed_in": "infrared", "gruneisen_parameter": null, "slope_cm-1_per_GPa": null, "kinetic_energy_and_motion": "S 46%, Ge 43%"}, {"frequency_cm-1": 21, "symmetry": "Eu", "allowed_in": "infrared", "gruneisen_parameter": null, "slope_cm-1_per_GPa": null, "kinetic_energy_and_motion": "Sb 68%, S 31%"}, {"frequency_cm-1": 32, "symmetry": "A2u", "allowed_in": "infrared", "gruneisen_parameter": null, "slope_cm-1_per_GPa": null, "kinetic_energy_and_motion": "Sb 64%, S 28%"}, {"frequency_cm-1": 38, "symmetry": "Eg", "allowed_in": "Raman", "gruneisen_parameter": null, "slope_cm-1_per_GPa": null, "kinetic_energy_and_motion": "Sb 91%"}, {"frequency_cm-1": 51, "symmetry": "Eg", "allowed_in": "Raman", "gruneisen_parameter": null, "slope_cm-1_per_GPa": null, "kinetic_energy_and_motion": "Sb 92%"}, {"frequency_cm-1": 72, "symmetry": "Eu", "allowed_in": "infrared", "gruneisen_parameter": null, "slope_cm-1_per_GPa": null, "kinetic_energy_and_motion": "Ge 45%, Sb 36%, S 18%"}, {"frequency_cm-1": 72, "symmetry": "A1g", "allowed_in": "Raman", "gruneisen_parameter": null, "slope_cm-1_per_GPa": null, "kinetic_energy_and_motion": "Sb 75%, S 25%"}, {"frequency_cm-1": 96, "symmetry": "Eu", "allowed_in": "infrared", "gruneisen_parameter": null, "slope_cm-1_per_GPa": null, "kinetic_energy_and_motion": "S 80%, Sb 20%; stretches Sb–S"}, {"frequency_cm-1": 103, "symmetry": "A1g", "allowed_in": "Raman", "gruneisen_parameter": null, "slope_cm-1_per_GPa": null, "kinetic_energy_and_motion": "Sb 76%, S 24%"}, {"frequency_cm-1": 145, "symmetry": "A2u", "allowed_in": "infrared", "gruneisen_parameter": null, "slope_cm-1_per_GPa": null, "kinetic_energy_and_motion": "Ge 57%, S 23%, Sb 21%"}, {"frequency_cm-1": 156, "symmetry": "Eg", "allowed_in": "Raman", "gruneisen_parameter": null, "slope_cm-1_per_GPa": null, "kinetic_energy_and_motion": "S 91%; stretches Sb–S"}, {"frequency_cm-1": 193, "symmetry": "Eg", "allowed_in": "Raman", "gruneisen_parameter": null, "slope_cm-1_per_GPa": null, "kinetic_energy_and_motion": "S 92%; stretches Sb–S"}, {"frequency_cm-1": 206, "symmetry": "Eu", "allowed_in": "infrared", "gruneisen_parameter": null, "slope_cm-1_per_GPa": null, "kinetic_energy_and_motion": "S 96%"}, {"frequency_cm-1": 218, "symmetry": "Eu", "allowed_in": "infrared", "gruneisen_parameter": null, "slope_cm-1_per_GPa": null, "kinetic_energy_and_motion": "S 100%; stretches Sb–S"}, {"frequency_cm-1": 219, "symmetry": "Eg", "allowed_in": "Raman", "gruneisen_parameter": null, "slope_cm-1_per_GPa": null, "kinetic_energy_and_motion": "S 99%"}, {"frequency_cm-1": 226, "symmetry": "A2u", "allowed_in": "infrared", "gruneisen_parameter": null, "slope_cm-1_per_GPa": null, "kinetic_energy_and_motion": "S 74%, Ge 18%; stretches Sb–S"}, {"frequency_cm-1": 249, "symmetry": "A1g", "allowed_in": "Raman", "gruneisen_parameter": null, "slope_cm-1_per_GPa": null, "kinetic_energy_and_motion": "S 100%; stretches Sb–S"}, {"frequency_cm-1": 252, "symmetry": "A2u", "allowed_in": "infrared", "gruneisen_parameter": null, "slope_cm-1_per_GPa": null, "kinetic_energy_and_motion": "S 96%; stretches Sb–S"}, {"frequency_cm-1": 272, "symmetry": "A2u", "allowed_in": "infrared", "gruneisen_parameter": null, "slope_cm-1_per_GPa": null, "kinetic_energy_and_motion": "S 75%, Sb 20%; stretches Sb–S"}, {"frequency_cm-1": 282, "symmetry": "A2u", "allowed_in": "infrared", "gruneisen_parameter": null, "slope_cm-1_per_GPa": null, "kinetic_energy_and_motion": "S 76%, Sb 24%; stretches Sb–S"}, {"frequency_cm-1": 289, "symmetry": "A1g", "allowed_in": "Raman", "gruneisen_parameter": null, "slope_cm-1_per_GPa": null, "kinetic_energy_and_motion": "S 75%, Sb 25%; stretches Sb–S"}, {"frequency_cm-1": 293, "symmetry": "A1g", "allowed_in": "Raman", "gruneisen_parameter": null, "slope_cm-1_per_GPa": null, "kinetic_energy_and_motion": "S 77%, Sb 23%; stretches Sb–S"}], "bulk_modulus_GPa": 34, "percent_change_of_axes_for_1_percent_of_volume": {"a": 0.15, "c": 0.7}}, "ground_state": {"method": "r²SCAN+rVV10", "program": "dft", "energy_above_hull_meV_per_atom": 87, "magnetic_order": "none"}, "notes_on_the_results": {"notes": ["An imaginary frequency means that in r²SCAN+rVV10 the crystal would distort along that vibration. Moving the atoms along the vibration at 43i cm⁻¹ would lower the space group to Cm or C2, or further, depending on how its components are combined.", "No shift counts as a value, since the structure is unstable as calculated.", "Its harmonic spectrum, by frozen waves, has a mode of 90i cm⁻¹ at M, so the crystal may distort at 0 K, and all of this is for the undistorted structure.", "The remaining notes are on the crystal's structure and ground state.", "Another structure of this formula, one built by analogy with a form of SnSb₄S₇, in space group P2_1/m, whose strongest bonds, judged by their lengths, form chains, lies 62 meV per atom below the crystal."]}, "run_times": {"this_property": ["r²SCAN+rVV10 relaxation in a fixed cell, 5 runs (12 atoms, 200 k-points): from 8 s (3 steps) to 15 s (4 steps) on 16 vCPUs (AMD EPYC), summing to 58 s.", "r²SCAN+rVV10 finite-difference Γ-point phonons with their ground state, 3 runs (12 atoms, 200 k-points): 64 s to 2.5 min each on 16 vCPUs (Intel Xeon), summing to 5.2 min.", "Together these used 98 vCPU-minutes."]}}